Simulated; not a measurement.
{"material": "amorphous Al₂Ti₂O₇ on InAs", "family": "amorphous insulators on silicon, germanium and other cubic channels", "design": {"channel": "InAs", "host": "Ti", "guest": "Al", "share": 0.5, "nitrogen": 0}, "what": "one periodic stack of amorphous Al₂Ti₂O₇ and InAs(001), with two interfaces", "formula": "Al30In48Ti30As40O117", "method": "A stack is periodic, with two abrupt interfaces on InAs(001), and has no native oxide, interlayer, hydrogen or fixed charge. Both of the channel's faces end in In. The insulator has just enough extra anions to take the electrons of the faces' cut bonds. The insulator was melted and quenched between the faces by the learned potential PET-MAD, with every mass set to 25 u, under restraints that keep the channel whole, its back bonds free of anions, the anions apart and the film unpolarised. Then r²SCAN relaxed it for up to about eight steps at one k-point, with the channel's inner planes held, and lined up the two sides by the potentials at their atoms. The insulator's edges are medians over 6 cells of the glass alone, which PET-MAD quenched and r²SCAN relaxed. They are from PBE0 with 1/ε∞ of exact exchange, in one snapshot of PET-MAD's zero-point and 300 K vibrations. The channel's edges are HSE06's at r²SCAN's lattice, with the valence edge raised as spin–orbit coupling raises r²SCAN's. The code is our DFT code, but for the channel's lattice and spin–orbit shift and the glass's ε∞, which are VASP's.", "check_against_measurements": {"summary": "This method failed its check, against internal photoemission from one group on 12 channels and photoemission from seven groups on silicon. Between channels, a change in the insulator's conduction edge over the channel's valence edge was 0.68 eV off (root mean square), where 0.5 was allowed and predicting no change gives 0.70. A change of insulator was 0.69 eV off for electrons, against 0.64, and 0.87 for holes, against 0.92. Without silica, both were about twice as far off as predicting no change. Against internal photoemission, the conduction edges of insulators other than silica lay 0.5 eV too low on silicon, on average, and 0.5 eV too high on germanium. Barriers for holes were 0.7 eV too high on average, and Al₂O₃'s and HfO₂'s on silicon 0.9 to 2.3 eV too high. Nine of the alloy channels weren't compared, SiGe among them. The channel's gap, which the barrier for electrons subtracts, is unchecked, as are the density, the permittivity and the bonds.", "properties": {}}, "caveats": ["The potential feels no long-range field, and it sets where the ions near the interface end up, and so the interface's dipole. Melting eight pairs again in r²SCAN moved their mean barriers by up to 0.7 eV, and the standard errors leave that out.", "A stack has a gap if r²SCAN gives it over 0.3 eV at its one k-point. The others are averaged in, and the mean is unsound if they are the majority.", "By our own rule, a cell is partly crystallised if its cations' strongest Bragg peak is over half a perfect crystal's. Glassy ones have 0.15 to 0.4 of it, and some lie between.", "The hybrid's gaps of these glasses can miss those of real films by about 2 eV either way. Silica's is 9.9 eV against a measured 8.9 (Afanas'ev and Stesmans, 2000)."], "against_photoemission": "This very pair wasn't compared. In the check's Al₂O₃ on InAs, the insulator's conduction edge over the channel's valence edge is 0.26 eV above one group's measured value, and the barrier for holes is 0.80 eV above what follows from that group's gap of the insulator. This design may miss by another amount.", "this_stack": {"electron_barrier_ev": 2.418, "hole_barrier_ev": 2.911, "r2scan_gap_at_one_k_point_ev": 1.132}, "mean_of_all_stacks": {"electron_barrier_ev": 2.378, "hole_barrier_ev": 2.954, "percent_with_a_gap": 100.0}, "partly_crystallised": false, "strongest_bragg_peak_of_the_cations": 0.156, "mean_atom_of_the_channel_faces": {"bonds_to_insulator_anions": 2.688, "bonds_to_insulator_cations": 0.75, "bonds_along_the_face": 0.0, "share_with_under_four_bonds": 0.0}, "largest_force_left_ev_angstrom": 0.578, "quench_ps": 13.8, "structure_from_learned_potential": {"lattice_angstrom": [[12.219, 0.0, 0.0], [0.0, 12.219, 0.0], [0.0, 0.0, 32.425]], "sites_fractional": [["In", 0.023, 0.0347, 0.4747], ["In", 0.2616, 0.287, 0.4679], ["In", 0.0292, 0.5321, 0.4604], ["In", 0.2457, 0.7559, 0.4801], ["In", 0.4959, 0.995, 0.4631], ["In", 0.7136, 0.2224, 0.4784], ["In", 0.51, 0.5085, 0.4644], ["In", 0.7345, 0.7479, 0.4638], ["As", 0.1293, 0.3859, 0.4166], ["As", 0.3725, 0.1381, 0.4246], ["As", 0.1264, 0.8824, 0.4283], ["As", 0.3715, 0.6379, 0.4266], ["As", 0.6285, 0.3687, 0.423], ["As", 0.8697, 0.1319, 0.4277], ["As", 0.6259, 0.8804, 0.4169], ["As", 0.8752, 0.6336, 0.422], ["In", 0.9963, 0.2498, 0.3767], ["In", 0.2515, 0.0015, 0.3786], ["In", 0.0069, 0.7618, 0.3769], ["In", 0.261, 0.5113, 0.3748], ["In", 0.4999, 0.2528, 0.3757], ["In", 0.7586, 0.008, 0.3754], ["In", 0.4968, 0.7494, 0.3753], ["In", 0.7509, 0.4975, 0.3764], ["As", 0.125, 0.125, 0.3297], ["As", 0.375, 0.375, 0.3297], ["As", 0.125, 0.625, 0.3297], ["As", 0.375, 0.875, 0.3297], ["As", 0.625, 0.125, 0.3297], ["As", 0.875, 0.375, 0.3297], ["As", 0.625, 0.625, 0.3297], ["As", 0.875, 0.875, 0.3297], ["In", 0.0, 0.0, 0.2826], ["In", 0.25, 0.25, 0.2826], ["In", 0.0, 0.5, 0.2826], ["In", 0.25, 0.75, 0.2826], ["In", 0.5, 0.0, 0.2826], ["In", 0.75, 0.25, 0.2826], ["In", 0.5, 0.5, 0.2826], ["In", 0.75, 0.75, 0.2826], ["As", 0.125, 0.375, 0.2355], ["As", 0.375, 0.125, 0.2355], ["As", 0.125, 0.875, 0.2355], ["As", 0.375, 0.625, 0.2355], ["As", 0.625, 0.375, 0.2355], ["As", 0.875, 0.125, 0.2355], ["As", 0.625, 0.875, 0.2355], ["As", 0.875, 0.625, 0.2355], ["In", 0.0, 0.25, 0.1884], ["In", 0.25, 0.0, 0.1884], ["In", 0.0, 0.75, 0.1884], ["In", 0.25, 0.5, 0.1884], ["In", 0.5, 0.25, 0.1884], ["In", 0.75, 0.0, 0.1884], ["In", 0.5, 0.75, 0.1884], ["In", 0.75, 0.5, 0.1884], ["As", 0.125, 0.125, 0.1413], ["As", 0.375, 0.375, 0.1413], ["As", 0.125, 0.625, 0.1413], ["As", 0.375, 0.875, 0.1413], ["As", 0.625, 0.125, 0.1413], ["As", 0.875, 0.375, 0.1413], ["As", 0.625, 0.625, 0.1413], ["As", 0.875, 0.875, 0.1413], ["In", 0.0061, 0.9954, 0.0949], ["In", 0.246, 0.258, 0.0937], ["In", 0.9988, 0.5001, 0.0945], ["In", 0.2524, 0.7474, 0.0934], ["In", 0.5025, 0.9979, 0.0958], ["In", 0.7438, 0.2575, 0.0929], ["In", 0.5001, 0.5021, 0.0898], ["In", 0.7527, 0.7455, 0.0932], ["As", 0.1313, 0.3934, 0.0449], ["As", 0.3849, 0.1333, 0.0528], ["As", 0.1437, 0.8871, 0.0447], ["As", 0.3501, 0.6083, 0.0417], ["As", 0.6202, 0.3718, 0.0398], ["As", 0.8718, 0.1194, 0.0524], ["As", 0.6153, 0.8649, 0.0476], ["As", 0.8736, 0.6171, 0.0452], ["In", 0.027, 0.2255, 0.0158], ["In", 0.2805, 0.02, 0.997], ["In", 0.0249, 0.7362, 0.0096], ["In", 0.2334, 0.4957, 0.9732], ["In", 0.4799, 0.2379, 0.9899], ["In", 0.7297, 0.0055, 0.0059], ["In", 0.4555, 0.7621, 0.0049], ["In", 0.7698, 0.4674, 0.9927], ["O", 0.5424, 0.8895, 0.5211], ["O", 0.1091, 0.19, 0.4903], ["O", 0.9073, 0.2104, 0.6243], ["O", 0.1159, 0.6919, 0.7917], ["Ti", 0.7144, 0.4344, 0.7522], ["O", 0.868, 0.7888, 0.5812], ["O", 0.9612, 0.1387, 0.7644], ["Al", 0.3972, 0.8863, 0.5323], ["O", 0.1138, 0.8513, 0.7034], ["O", 0.4425, 0.3059, 0.7364], ["Al", 0.443, 0.9078, 0.754], ["Al", 0.5218, 0.7435, 0.8276], ["O", 0.3325, 0.3423, 0.9767], ["O", 0.6189, 0.6414, 0.4939], ["Ti", 0.0488, 0.2894, 0.6195], ["Ti", 0.8338, 0.4185, 0.5415], ["O", 0.3506, 0.1366, 0.9542], ["O", 0.0189, 0.3224, 0.6819], ["Ti", 0.796, 0.7898, 0.845], ["O", 0.6143, 0.8758, 0.9307], ["O", 0.5316, 0.6113, 0.8604], ["Al", 0.3399, 0.9426, 0.8198], ["Al", 0.1191, 0.3447, 0.887], ["O", 0.0179, 0.8935, 0.5192], ["O", 0.0409, 0.6237, 0.5758], ["O", 0.0463, 0.4878, 0.7481], ["Ti", 0.8949, 0.1498, 0.5619], ["Ti", 0.1139, 0.7075, 0.6702], ["O", 0.2841, 0.0382, 0.8506], ["O", 0.9468, 0.6456, 0.8999], ["O", 0.6346, 0.5296, 0.7182], ["Al", 0.6844, 0.9216, 0.7846], ["Al", 0.5341, 0.1592, 0.8905], ["Al", 0.8768, 0.3661, 0.9124], ["Ti", 0.4247, 0.6487, 0.9005], ["Al", 0.108, 0.2045, 0.6902], ["Al", 0.8773, 0.0266, 0.78], ["O", 0.9767, 0.7584, 0.6536], ["O", 0.709, 0.5815, 0.9496], ["O", 0.0765, 0.2943, 0.8029], ["O", 0.165, 0.2276, 0.6405], ["Ti", 0.3719, 0.4315, 0.5456], ["O", 0.8972, 0.7147, 0.8178], ["O", 0.7716, 0.8468, 0.5148], ["O", 0.3152, 0.7718, 0.5453], ["Ti", 0.8766, 0.8127, 0.7129], ["Ti", 0.4667, 0.2842, 0.796], ["O", 0.4175, 0.4318, 0.8264], ["O", 0.4199, 0.2707, 0.663], ["O", 0.9793, 0.3116, 0.8804], ["Ti", 0.2102, 0.812, 0.7469], ["Al", 0.6544, 0.1516, 0.7444], ["O", 0.1453, 0.6117, 0.4991], ["O", 0.5107, 0.696, 0.946], ["O", 0.3095, 0.2194, 0.7976], ["O", 0.8933, 0.477, 0.9476], ["O", 0.9447, 0.9252, 0.7468], ["O", 0.5916, 0.1142, 0.5044], ["O", 0.604, 0.9003, 0.6579], ["O", 0.8201, 0.9193, 0.8121], ["O", 0.6638, 0.9693, 0.579], ["O", 0.234, 0.4831, 0.782], ["Al", 0.1003, 0.4344, 0.8001], ["Ti", 0.984, 0.4661, 0.6988], ["Al", 0.3101, 0.1757, 0.851], ["O", 0.4509, 0.8545, 0.805], ["Al", 0.0592, 0.9806, 0.7216], ["Al", 0.643, 0.8321, 0.7048], ["O", 0.5534, 0.2554, 0.9313], ["O", 0.5979, 0.4119, 0.7914], ["O", 0.3942, 0.3939, 0.4912], ["O", 0.7473, 0.7282, 0.6793], ["O", 0.2046, 0.3753, 0.5245], ["O", 0.1211, 0.6373, 0.9667], ["O", 0.8803, 0.0547, 0.5196], ["Al", 0.3017, 0.6876, 0.5901], ["O", 0.5787, 0.9181, 0.7433], ["O", 0.2022, 0.6709, 0.7178], ["Ti", 0.6296, 0.6005, 0.5481], ["O", 0.0526, 0.192, 0.5706], ["Al", 0.5289, 0.5191, 0.8172], ["Ti", 0.739, 0.5823, 0.6707], ["Al", 0.866, 0.8877, 0.9406], ["O", 0.7462, 0.0509, 0.7577], ["O", 0.1677, 0.0057, 0.754], ["O", 0.8624, 0.9266, 0.6726], ["O", 0.5215, 0.6388, 0.785], ["O", 0.4499, 0.2202, 0.8537], ["O", 0.6746, 0.2915, 0.7258], ["O", 0.4761, 0.0301, 0.8983], ["Al", 0.2038, 0.7279, 0.8341], ["O", 0.3858, 0.8932, 0.9692], ["O", 0.9101, 0.2721, 0.5258], ["O", 0.4204, 0.3207, 0.5761], ["O", 0.7427, 0.6939, 0.8878], ["O", 0.2023, 0.7177, 0.6276], ["O", 0.3333, 0.5628, 0.9259], ["Al", 0.8513, 0.4582, 0.8246], ["O", 0.2416, 0.4113, 0.6962], ["O", 0.6227, 0.7346, 0.5772], ["Ti", 0.2572, 0.5283, 0.7281], ["O", 0.7247, 0.368, 0.5119], ["O", 0.614, 0.5904, 0.6364], ["Ti", 0.8976, 0.9066, 0.5466], ["O", 0.5398, 0.728, 0.6979], ["Al", 0.6137, 0.0459, 0.6521], ["O", 0.7837, 0.7879, 0.9664], ["O", 0.242, 0.8429, 0.8048], ["O", 0.4258, 0.7114, 0.6172], ["O", 0.0738, 0.4005, 0.5849], ["O", 0.4128, 0.0123, 0.5576], ["O", 0.997, 0.8275, 0.9501], ["O", 0.8377, 0.0158, 0.9589], ["O", 0.5738, 0.1243, 0.6979], ["O", 0.8076, 0.4604, 0.876], ["Ti", 0.5557, 0.053, 0.5569], ["O", 0.3118, 0.6347, 0.8441], ["Ti", 0.0607, 0.7109, 0.921], ["O", 0.7703, 0.559, 0.5469], ["O", 0.1717, 0.4415, 0.8523], ["O", 0.8083, 0.3796, 0.5951], ["O", 0.3743, 0.0225, 0.7725], ["O", 0.824, 0.8989, 0.8876], ["O", 0.3415, 0.8354, 0.7277], ["O", 0.0274, 0.0823, 0.684], ["Ti", 0.0669, 0.2948, 0.5291], ["O", 0.7524, 0.831, 0.7426], ["Ti", 0.674, 0.7301, 0.9375], ["Ti", 0.4739, 0.9004, 0.92], ["Ti", 0.9806, 0.636, 0.7831], ["Ti", 0.7513, 0.2561, 0.619], ["O", 0.917, 0.0097, 0.5942], ["Ti", 0.7595, 0.0301, 0.8608], ["O", 0.6826, 0.1322, 0.8941], ["O", 0.7956, 0.2902, 0.9458], ["O", 0.2313, 0.1957, 0.7191], ["O", 0.9851, 0.5111, 0.8196], ["Al", 0.2632, 0.1118, 0.7634], ["O", 0.7482, 0.1069, 0.6504], ["O", 0.8401, 0.3328, 0.7967], ["O", 0.4358, 0.7968, 0.8785], ["O", 0.3545, 0.8997, 0.4811], ["O", 0.9906, 0.455, 0.5174], ["O", 0.7435, 0.1844, 0.5712], ["O", 0.8683, 0.1089, 0.8333], ["Ti", 0.9451, 0.2306, 0.8077], ["O", 0.1492, 0.7578, 0.8814], ["Al", 0.5208, 0.6153, 0.7311], ["O", 0.6371, 0.1364, 0.9878], ["Al", 0.3266, 0.2987, 0.7023], ["Al", 0.6884, 0.2005, 0.9434], ["O", 0.224, 0.2391, 0.8882], ["O", 0.2736, 0.5515, 0.5688], ["O", 0.8393, 0.5776, 0.6296], ["O", 0.6137, 0.3049, 0.6417], ["O", 0.5001, 0.5184, 0.5455], ["Al", 0.4877, 0.2573, 0.6166], ["O", 0.5388, 0.1212, 0.6108], ["O", 0.149, 0.1543, 0.9806], ["O", 0.8304, 0.4736, 0.7031], ["Ti", 0.1223, 0.5282, 0.5491], ["Ti", 0.2451, 0.2421, 0.9489], ["Al", 0.2924, 0.4965, 0.8323], ["O", 0.9423, 0.686, 0.7312], ["O", 0.7822, 0.532, 0.786], ["Ti", 0.9298, 0.6804, 0.6091], ["Al", 0.6597, 0.8518, 0.5491], ["O", 0.1439, 0.374, 0.9396], ["O", 0.6451, 0.0065, 0.83], ["O", 0.3975, 0.5508, 0.7232], ["Ti", 0.5569, 0.7275, 0.6363], ["O", 0.6579, 0.7941, 0.8196], ["Ti", 0.8918, 0.0497, 0.6486], ["Al", 0.824, 0.5745, 0.9119], ["O", 0.5657, 0.1864, 0.7854], ["O", 0.057, 0.5614, 0.6664], ["Al", 0.5486, 0.2728, 0.6946]]}, "structure_after_r2scan": {"lattice_angstrom": [[12.219, 0.0, 0.0], [0.0, 12.219, 0.0], [0.0, 0.0, 32.425]], "sites_fractional": [["In", 0.0146, 0.0213, 0.4744], ["In", 0.2529, 0.2861, 0.4696], ["In", 0.021, 0.529, 0.4598], ["In", 0.2461, 0.751, 0.4818], ["In", 0.4908, 0.0086, 0.4725], ["In", 0.7351, 0.2308, 0.4849], ["In", 0.5125, 0.5021, 0.4701], ["In", 0.7299, 0.7481, 0.4632], ["As", 0.1269, 0.3852, 0.4163], ["As", 0.3699, 0.1398, 0.4276], ["As", 0.1278, 0.8765, 0.4288], ["As", 0.3769, 0.6316, 0.4298], ["As", 0.6351, 0.3668, 0.4287], ["As", 0.8697, 0.1286, 0.4277], ["As", 0.6165, 0.8887, 0.4221], ["As", 0.8731, 0.6367, 0.4206], ["In", 0.9949, 0.2466, 0.3773], ["In", 0.252, 0.0011, 0.3798], ["In", 0.0077, 0.7609, 0.3763], ["In", 0.2623, 0.5108, 0.3759], ["In", 0.503, 0.2537, 0.3785], ["In", 0.7539, 0.004, 0.377], ["In", 0.498, 0.7515, 0.3779], ["In", 0.7492, 0.4961, 0.3774], ["As", 0.125, 0.125, 0.3297], ["As", 0.375, 0.375, 0.3297], ["As", 0.125, 0.625, 0.3297], ["As", 0.375, 0.875, 0.3297], ["As", 0.625, 0.125, 0.3297], ["As", 0.875, 0.375, 0.3297], ["As", 0.625, 0.625, 0.3297], ["As", 0.875, 0.875, 0.3297], ["In", 0.0, 0.0, 0.2826], ["In", 0.25, 0.25, 0.2826], ["In", 0.0, 0.5, 0.2826], ["In", 0.25, 0.75, 0.2826], ["In", 0.5, 0.0, 0.2826], ["In", 0.75, 0.25, 0.2826], ["In", 0.5, 0.5, 0.2826], ["In", 0.75, 0.75, 0.2826], ["As", 0.125, 0.375, 0.2355], ["As", 0.375, 0.125, 0.2355], ["As", 0.125, 0.875, 0.2355], ["As", 0.375, 0.625, 0.2355], ["As", 0.625, 0.375, 0.2355], ["As", 0.875, 0.125, 0.2355], ["As", 0.625, 0.875, 0.2355], ["As", 0.875, 0.625, 0.2355], ["In", 0.0, 0.25, 0.1884], ["In", 0.25, 0.0, 0.1884], ["In", 0.0, 0.75, 0.1884], ["In", 0.25, 0.5, 0.1884], ["In", 0.5, 0.25, 0.1884], ["In", 0.75, 0.0, 0.1884], ["In", 0.5, 0.75, 0.1884], ["In", 0.75, 0.5, 0.1884], ["As", 0.125, 0.125, 0.1413], ["As", 0.375, 0.375, 0.1413], ["As", 0.125, 0.625, 0.1413], ["As", 0.375, 0.875, 0.1413], ["As", 0.625, 0.125, 0.1413], ["As", 0.875, 0.375, 0.1413], ["As", 0.625, 0.625, 0.1413], ["As", 0.875, 0.875, 0.1413], ["In", 0.01, 0.9936, 0.0948], ["In", 0.2409, 0.2586, 0.0905], ["In", 0.0016, 0.4957, 0.0931], ["In", 0.2551, 0.7445, 0.0932], ["In", 0.4993, 0.9988, 0.0955], ["In", 0.7466, 0.2539, 0.093], ["In", 0.4988, 0.5004, 0.0906], ["In", 0.7506, 0.7461, 0.0946], ["As", 0.111, 0.376, 0.0393], ["As", 0.3876, 0.1372, 0.0515], ["As", 0.1466, 0.8851, 0.0444], ["As", 0.3435, 0.5958, 0.0428], ["As", 0.6175, 0.3667, 0.0419], ["As", 0.8765, 0.1159, 0.0522], ["As", 0.6022, 0.85, 0.0498], ["As", 0.8731, 0.6205, 0.047], ["In", 0.9953, 0.2204, 0.9965], ["In", 0.2842, 0.0165, 0.9973], ["In", 0.0243, 0.7358, 0.0109], ["In", 0.2152, 0.4803, 0.9717], ["In", 0.4976, 0.2273, 0.9875], ["In", 0.7264, 0.9934, 0.0175], ["In", 0.4477, 0.7454, 0.0033], ["In", 0.7612, 0.4796, 0.9998], ["O", 0.5486, 0.8142, 0.5172], ["O", 0.0933, 0.1821, 0.4871], ["O", 0.9052, 0.1903, 0.6252], ["O", 0.091, 0.6528, 0.7947], ["Ti", 0.7055, 0.4098, 0.7513], ["O", 0.8903, 0.7722, 0.5841], ["O", 0.9751, 0.0995, 0.7727], ["Al", 0.4179, 0.8573, 0.5298], ["O", 0.104, 0.8266, 0.704], ["O", 0.4492, 0.284, 0.7414], ["Al", 0.4455, 0.8884, 0.7574], ["Al", 0.5304, 0.7082, 0.8132], ["O", 0.323, 0.3386, 0.9734], ["O", 0.6617, 0.6118, 0.4963], ["Ti", 0.0383, 0.2737, 0.6177], ["Ti", 0.8522, 0.4141, 0.5529], ["O", 0.3535, 0.1316, 0.955], ["O", 0.0118, 0.3235, 0.6767], ["Ti", 0.7878, 0.7554, 0.8442], ["O", 0.6014, 0.8404, 0.9067], ["O", 0.509, 0.6066, 0.8541], ["Al", 0.3357, 0.8846, 0.8348], ["Al", 0.1182, 0.3189, 0.883], ["O", 0.0206, 0.8873, 0.5201], ["O", 0.0544, 0.5991, 0.5799], ["O", 0.0236, 0.4614, 0.7471], ["Ti", 0.8866, 0.1285, 0.5633], ["Ti", 0.1324, 0.6942, 0.6725], ["O", 0.2915, 0.0093, 0.851], ["O", 0.9277, 0.6109, 0.9066], ["O", 0.6195, 0.4915, 0.7146], ["Al", 0.6943, 0.8824, 0.7784], ["Al", 0.5447, 0.1479, 0.8948], ["Al", 0.8793, 0.3295, 0.9134], ["Ti", 0.3893, 0.6457, 0.8938], ["Al", 0.1276, 0.224, 0.6904], ["Al", 0.8759, 0.9984, 0.7852], ["O", 0.9887, 0.7169, 0.6536], ["O", 0.6918, 0.5607, 0.9494], ["O", 0.0719, 0.2688, 0.7987], ["O", 0.1607, 0.2215, 0.6367], ["Ti", 0.3933, 0.4234, 0.5496], ["O", 0.8877, 0.6764, 0.8215], ["O", 0.7812, 0.8227, 0.5174], ["O", 0.3193, 0.7579, 0.5462], ["Ti", 0.911, 0.8008, 0.7124], ["Ti", 0.4729, 0.2599, 0.8009], ["O", 0.4033, 0.4115, 0.8256], ["O", 0.4226, 0.2532, 0.6678], ["O", 0.9779, 0.2784, 0.8756], ["Ti", 0.2101, 0.8157, 0.746], ["Al", 0.6571, 0.1259, 0.7501], ["O", 0.143, 0.5976, 0.5001], ["O", 0.4893, 0.6925, 0.9407], ["O", 0.3141, 0.1949, 0.8], ["O", 0.8659, 0.437, 0.9505], ["O", 0.9556, 0.9089, 0.7497], ["O", 0.6126, 0.1194, 0.5066], ["O", 0.6164, 0.8855, 0.6593], ["O", 0.8203, 0.8822, 0.8106], ["O", 0.6719, 0.9448, 0.5729], ["O", 0.2192, 0.4676, 0.7766], ["Al", 0.089, 0.4101, 0.7963], ["Ti", 0.9745, 0.462, 0.6941], ["Al", 0.3157, 0.1471, 0.8524], ["O", 0.4459, 0.8211, 0.807], ["Al", 0.0487, 0.0167, 0.736], ["Al", 0.6448, 0.7948, 0.6998], ["O", 0.5736, 0.2452, 0.9322], ["O", 0.5913, 0.3859, 0.7958], ["O", 0.386, 0.3849, 0.4956], ["O", 0.7255, 0.6816, 0.6687], ["O", 0.184, 0.3584, 0.5262], ["O", 0.1075, 0.6277, 0.968], ["O", 0.8728, 0.0393, 0.5204], ["Al", 0.3103, 0.6674, 0.5893], ["O", 0.5797, 0.8636, 0.7436], ["O", 0.2108, 0.6622, 0.7239], ["Ti", 0.6693, 0.5595, 0.5475], ["O", 0.0384, 0.1766, 0.5671], ["Al", 0.5143, 0.4951, 0.8156], ["Ti", 0.7421, 0.5354, 0.6692], ["Al", 0.8369, 0.8658, 0.941], ["O", 0.75, 0.0217, 0.7578], ["O", 0.1763, 0.9822, 0.7559], ["O", 0.8898, 0.9057, 0.6703], ["O", 0.5058, 0.6006, 0.7765], ["O", 0.4527, 0.2007, 0.8579], ["O", 0.6774, 0.2649, 0.731], ["O", 0.4805, 0.0208, 0.9046], ["Al", 0.1765, 0.7009, 0.8335], ["O", 0.3939, 0.888, 0.9722], ["O", 0.8836, 0.2605, 0.5264], ["O", 0.4384, 0.3098, 0.5804], ["O", 0.7293, 0.6552, 0.8842], ["O", 0.2238, 0.704, 0.6299], ["O", 0.313, 0.5621, 0.925], ["Al", 0.8415, 0.4235, 0.8258], ["O", 0.2152, 0.3548, 0.7028], ["O", 0.6501, 0.6965, 0.5782], ["Ti", 0.2291, 0.506, 0.7203], ["O", 0.7238, 0.4057, 0.5261], ["O", 0.6298, 0.5295, 0.6284], ["Ti", 0.9009, 0.8884, 0.5489], ["O", 0.5345, 0.6895, 0.6906], ["Al", 0.6187, 0.0268, 0.659], ["O", 0.7422, 0.7742, 0.9637], ["O", 0.231, 0.8133, 0.8065], ["O", 0.4429, 0.6609, 0.6104], ["O", 0.0362, 0.3866, 0.5813], ["O", 0.4588, 0.9949, 0.5452], ["O", 0.9679, 0.8082, 0.9526], ["O", 0.8045, 0.997, 0.9587], ["O", 0.5753, 0.1017, 0.7039], ["O", 0.8019, 0.4199, 0.8778], ["Ti", 0.5891, 0.0581, 0.5608], ["O", 0.2904, 0.6129, 0.8437], ["Ti", 0.0364, 0.6916, 0.9227], ["O", 0.8193, 0.5603, 0.5654], ["O", 0.1636, 0.4158, 0.8478], ["O", 0.8061, 0.3599, 0.6035], ["O", 0.3955, 0.0107, 0.7714], ["O", 0.8162, 0.8694, 0.887], ["O", 0.3417, 0.8319, 0.7268], ["O", 0.029, 0.0942, 0.6898], ["Ti", 0.0481, 0.281, 0.5255], ["O", 0.7679, 0.8094, 0.7316], ["Ti", 0.6489, 0.7054, 0.9305], ["Ti", 0.4644, 0.8857, 0.9189], ["Ti", 0.9619, 0.5995, 0.782], ["Ti", 0.7508, 0.2341, 0.6248], ["O", 0.9149, 0.9977, 0.5955], ["Ti", 0.7466, 0.9938, 0.8591], ["O", 0.688, 0.102, 0.8947], ["O", 0.8556, 0.2185, 0.9471], ["O", 0.2429, 0.1627, 0.7191], ["O", 0.9731, 0.4755, 0.8199], ["Al", 0.2792, 0.085, 0.7645], ["O", 0.7551, 0.0865, 0.6559], ["O", 0.8385, 0.2936, 0.8019], ["O", 0.3696, 0.8035, 0.8822], ["O", 0.358, 0.8907, 0.4822], ["O", 0.9845, 0.4413, 0.5136], ["O", 0.7307, 0.1651, 0.5756], ["O", 0.8587, 0.0765, 0.8347], ["Ti", 0.9482, 0.2059, 0.8164], ["O", 0.1204, 0.7323, 0.8808], ["Al", 0.4994, 0.5763, 0.7221], ["O", 0.6485, 0.1228, 0.9898], ["Al", 0.333, 0.275, 0.7091], ["Al", 0.7376, 0.1315, 0.9465], ["O", 0.2243, 0.2173, 0.8868], ["O", 0.28, 0.5305, 0.5673], ["O", 0.8841, 0.5337, 0.6469], ["O", 0.6178, 0.2828, 0.649], ["O", 0.5164, 0.5051, 0.5411], ["Al", 0.4925, 0.2394, 0.6221], ["O", 0.5448, 0.1016, 0.6162], ["O", 0.1442, 0.1446, 0.9778], ["O", 0.8183, 0.4399, 0.7089], ["Ti", 0.1279, 0.5066, 0.5463], ["Ti", 0.2444, 0.2312, 0.9477], ["Al", 0.2785, 0.4765, 0.8266], ["O", 0.9328, 0.6565, 0.7297], ["O", 0.7734, 0.5002, 0.788], ["Ti", 0.9341, 0.6478, 0.6079], ["Al", 0.6614, 0.8174, 0.5486], ["O", 0.1281, 0.3565, 0.9353], ["O", 0.641, 0.963, 0.8257], ["O", 0.3742, 0.512, 0.7111], ["Ti", 0.5749, 0.6683, 0.6316], ["O", 0.6653, 0.7503, 0.8089], ["Ti", 0.9037, 0.0381, 0.6522], ["Al", 0.8034, 0.5377, 0.9126], ["O", 0.5756, 0.1642, 0.7921], ["O", 0.108, 0.5362, 0.6773], ["Al", 0.5505, 0.2496, 0.7001]]}, "definitions": "The barrier for holes is the channel's valence edge less the insulator's, and that for electrons is the insulator's conduction edge less the channel's. By our own rule, the glass's valence edge passes over one filled level for every 20 anions, which in oxides usually puts it 0.2 to 0.7 eV under the highest, and with nitrogen can put it further. Its conduction edge passes over up to as many empty levels that are spread over fewer than ten atoms.", "run_times": ["r²SCAN and HSE06 on the channel's crystal in our DFT code (8 atoms): 52 s on 16 vCPUs (AMD EPYC).", "melt, quench and vibrations of the glass with PET-MAD, 6 runs (110 atoms): 818 to 1,363 s each on 4 vCPUs (Intel Xeon).", "r²SCAN relaxation of the glass in our DFT code, 6 runs (110 atoms): 114 to 442 s each on 16 vCPUs (AMD EPYC, Intel Xeon).", "levels of the glass in our DFT code, once with HSE06 and twice with dielectric-dependent PBE0, 6 runs (110 atoms): 258 to 387 s each on 16 vCPUs (AMD EPYC, Intel Xeon).", "melt and quench of the insulator on the channel with PET-MAD, 10 runs (265 atoms): 647 to 1,801 s each on 16 vCPUs (AMD EPYC, Intel Xeon).", "r²SCAN relaxation of the stack in our DFT code, 10 runs (265 atoms): 311 to 1,133 s each on 16 vCPUs (AMD EPYC, Intel Xeon)."]}